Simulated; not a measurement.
{"formula": "SrMg", "space_group": "Pm-3m", "property": "Raman spectrum", "method": {"name": "harmonic modes at Γ, from force constants by perturbation theory in r²SCAN", "program": "The DFT code, with our own scripts for the modes and their symmetries", "known_error": "In our tests on 8 metals, half of 23 measured Raman lines were met within 2.1%, but three were 13 to 15% off."}, "notes": ["The k-points can move a metal's low modes far: in our tests a denser mesh raised one by half in one metal, and made a large imaginary one real in another."], "structure": {"cell": {"a": 4.197}, "sites": [["Sr", "1a", 0, 0, 0], ["Mg", "1b", 0.5, 0.5, 0.5]], "relaxed_in": "r²SCAN", "starting_structure": "a calculated one from the Materials Project"}, "values": {"lines_allowed_by_symmetry": 0, "strongest_line_cm-1": null, "strongest_line_percent_of_area": null, "strongest_line_efficiency_1e-9_per_cm_per_sr": 0, "total_efficiency_1e-9_per_cm_per_sr": 0, "lines": [], "optical_modes_by_where_symmetry_allows_them": {"infrared": "T1u"}}, "ground_state": {"method": "r²SCAN", "program": "dft", "energy_above_hull_meV_per_atom": 37, "magnetic_order": "none"}, "notes_on_the_results": {"notes": ["There is no first-order Raman line. Weaker scattering by pairs of phonons isn't calculated.", "A separate calculation of its harmonic spectrum, by frozen waves, found no imaginary mode at its own wavevectors."]}, "run_times": {"this_property": ["r²SCAN DFPT Γ-point phonons with their ground state (2 atoms, 2,916 k-points): 15 s on 16 vCPUs (AMD EPYC)."]}}